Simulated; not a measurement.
{"property": "XPS core-level shifts at a defect", "host": "rock-salt MgO", "formula": "MgO", "space_group": "Fm-3m", "defect": "Ga on a site of Mg next to an interstitial H", "symbol": "Ga_Mg–H_i(-2)", "charge": -2, "series": ["Core-level shifts of Ga in rock-salt MgO", "Core-level shifts of the host's atoms around a guest on a site of Mg next to an interstitial H in rock-salt MgO"], "method": "Every value is calculated by DFT, and not measured, in the plane-wave PAW program VASP 6.6.1. The cell has 160 sites, on a lattice from r²SCAN in our DFT code, with one mean-value k-point, a cutoff of 410 eV, a finer grid for the density than usual and the PAW files Ga_d_GW, H, Mg_GW and O. The start is the lowest state of this charge in an earlier search of many sites, shapes and spins, in r²SCAN and HSE06. Its relaxation is in the meta-GGA r²SCAN, as a closed shell. That state's bonds, charges and core levels are used to choose at most three atoms, within 5.5 Å of the defect. On that structure, r²SCAN, the screened hybrid HSE06 and the GGA PBEsol give each one's binding energy as the difference of two total energies (ΔSCF), without and with a whole core hole. Its electron leaves the cell, the valence electrons relax, and the atoms and the other core electrons are held. The hole has no spin, and there is no spin–orbit coupling. Such an energy holds a constant of the PAW file, so only its shift is given, from a reference in the same supercell. Our own code aligns each cell with the perfect one by its far atoms' core levels, and takes out the potential of a charged defect's images, as Kumagai and Oba's point charges (Phys. Rev. B 89, 195205) in the crystal's calculated static permittivity. Bader charges are from critic2, with the smooth valence density summed in the whole density's basins, so they can differ from all-electron ones. The warm-ups start from neutral atoms' density, which in a charged cell draws a harmless warning from VASP's mixer (BRMIX).", "definitions": "A positive shift is to a higher binding energy. It's that between two peaks of one sample, with one Fermi level, in the limit of few defects. A defect that moves the Fermi level also moves all the peaks together, which isn't counted. A charged defect's own potential is counted, with no screening by free carriers or by a nearby defect of the other sign. The initial-state part is from the Kohn–Sham core level in the ground state, and the screening part is the rest, which is negative where the electrons screen the hole better than at the reference. The final state is the one that an SCF with a closed shell reached, and there are no satellites, widths or intensities. Few atoms lie beside a dilute defect, so a shift doesn't show that its peak could be seen. A small v is a vacancy.", "lab_check": "This method missed its lab check, whose mark was a mean miss of 25%. On 36 shifts of a host's atom with one or two known bonds changed, r²SCAN's mean miss was 0.63 eV, or 56% of the measured shifts' mean size (59% in HSE06 and 52% in PBEsol). Of the 34 that were measured at 0.3 eV or more, it gave 33 the right sign and 1 almost no shift, but it gave the smaller shift of Si–H in silicon the wrong sign. All are lines of O, C, Si, Ge or As, so no metal's line was checked, and none was measured at a lone defect in a bulk crystal. They are of the same bond at a surface, at an interface or in a film, where its strain, screening and charge differ. Our shift was too large in 13 of the 14 where our defect was charged (mostly O–H), and too small in 15 of the 22 where it was neutral. On 6 shifts between two forms of a guest, mostly in heavily doped or implanted samples, r²SCAN's mean miss was 2.55 eV (89%), with every sign right. Most of that miss is from two shifts in SiO₂ between forms of opposite charge, which it made about 2.5 times too large.", "known_error": "In our tests in r²SCAN, a cell about twice as large moved 35 shifts at 16 charged defects by a mean 0.02 eV (1.5% of their mean size) and at most 0.08, and 12 shifts at 6 neutral ones by a mean 0.04 eV (6%) and at most 0.15, at a deep defect in silicon. A cutoff of 600 eV with harder PAW files for the light elements moved 20 shifts by a mean 0.01 eV (0.7%). Like atoms' core levels in the perfect cells differ by up to 0.04 eV, and mostly by under 0.01, so a shift of under 0.1 eV means little. Searching 61 defects again, with three times the random moves, found a lower state at 7 of their 183 stable charges (4%).", "notes": ["A list of an atom's neighbours stops at twelve or fourteen, and may skip mere contacts, so more atoms can lie within its range of lengths.", "H has no core level.", "In our test on one pair of gas molecules, the frozen core of this PAW file for Mg made the Mg 2p shift 13% larger than all-electron ΔSCF's in PySCF."], "lines": [{"line": "Ga 2p", "atom": "Ga2", "which": "the defect's own Ga", "neighbours_in_r²SCAN": "1 H at 1.69 Å, 6 O at 2.32 to 2.46 Å and 7 Mg at 2.83 to 2.98 Å", "Bader_charge_in_r²SCAN_e": 0.64, "against": "the line of Ga_Mg(+1) in the same crystal", "shift_eV": {"r²SCAN": -3.65, "HSE06": -3.67, "PBEsol": -3.43}, "agreement_between_methods": "The three methods agree on the sign. They span 0.24 eV, or 7% of their mean size.", "parts_in_r²SCAN_eV": {"initial_state": -3.06, "screening": -0.59}, "alignment_and_images_included_in_r²SCAN_eV": -1.05, "reference_sites_in_r²SCAN": [{"neighbours": "6 O at 2.03 Å", "Bader_charge_e": 1.91}]}, {"line": "Mg 2p", "atom": "Mg5", "which": "the Mg whose bonds the defect changes most, or one of several such, which is on or near a site of its own, 1.8 Å from the nearest part of the defect", "neighbours_in_r²SCAN": "1 H at 1.78 Å and 6 O at 2.13 to 2.24 Å", "Bader_charge_in_r²SCAN_e": 1.68, "against": "the line of Mg in the perfect crystal", "shift_eV": {"r²SCAN": -0.67, "HSE06": -0.65, "PBEsol": -0.69}, "agreement_between_methods": "The three methods agree on the sign. They span 0.04 eV, or 6% of their mean size.", "parts_in_r²SCAN_eV": {"initial_state": -0.53, "screening": -0.14}, "alignment_and_images_included_in_r²SCAN_eV": -0.64, "reference_sites_in_r²SCAN": [{"neighbours": "6 O at 2.10 Å", "Bader_charge_e": 1.67}]}, {"line": "O 1s", "atom": "O9", "which": "the O whose bonds the defect changes most, or one of several such, which is on or near a site of its own, 2.1 Å from the nearest part of the defect", "neighbours_in_r²SCAN": "5 Mg at 1.90 to 2.24 Å and 1 Ga at 2.32 Å", "Bader_charge_in_r²SCAN_e": -1.62, "against": "the line of O in the perfect crystal", "shift_eV": {"r²SCAN": -2.06, "HSE06": -2.02, "PBEsol": -1.94}, "agreement_between_methods": "The three methods agree on the sign. They span 0.12 eV, or 6% of their mean size.", "parts_in_r²SCAN_eV": {"initial_state": -1.66, "screening": -0.4}, "alignment_and_images_included_in_r²SCAN_eV": -0.64, "reference_sites_in_r²SCAN": [{"neighbours": "6 Mg at 2.10 Å", "Bader_charge_e": -1.67}]}], "structure_in_r²SCAN": {"shape": "One H lies between the sites, with 1 Ga at 1.69 Å, 3 Mg at 1.78 Å and 4 O at 2.07 to 2.14 Å. One Ga lies on a 6-fold site of Mg, with 1 H at 1.69 Å, 6 O at 2.32 to 2.46 Å and 5 Mg at 2.83 to 2.98 Å. Those two atoms are 1.69 Å apart.", "largest_force_eV_per_Å": 0.02, "triplet_above_the_closed_shell_at_this_structure_and_k_point_eV": 2.32, "nearest_and_most_shifted_atoms": {"columns": "atom, x, y and z (Å from the defect's middle), Bader charge (e), and initial-state shift (eV; Ga 2p, Mg 2p and O 1s) from its own site in the perfect crystal, or for one of the defect's own atoms from its reference", "rows": ["H1 -0.488 -0.489 0.487 -0.70 –", "Ga2 0.489 0.489 -0.487 +0.64 -3.06", "Mg3 -1.513 -1.516 -0.544 +1.68 -0.53", "Mg4 0.539 -1.518 1.516 +1.68 -0.53", "Mg5 -1.517 0.545 1.511 +1.68 -0.53", "O6 -1.677 -1.683 1.682 -1.66 -1.31", "O7 0.695 0.700 1.812 -1.62 -1.66", "O8 -1.813 0.700 -0.697 -1.62 -1.66", "O9 0.698 -1.816 -0.698 -1.62 -1.66", "O10 0.553 0.546 -2.947 -1.65 -1.55", "O11 2.949 0.549 -0.543 -1.65 -1.54", "O12 0.551 2.950 -0.544 -1.65 -1.54", "Mg13 -1.517 0.581 -2.684 +1.67 -0.83", "Mg14 2.683 0.584 1.524 +1.67 -0.83", "Mg15 2.685 -1.522 -0.579 +1.67 -0.82", "Mg16 -1.522 2.688 -0.581 +1.67 -0.83", "Mg17 0.575 0.568 -4.857 +1.66 -1.04"]}, "references": {"Ga_Mg(+1)": "One Ga lies on a 6-fold site of Mg, with 6 O at 2.03 Å."}, "primitive_cell_Å": ["2.1019 -2.1019 0.0000", "-2.1019 0.0000 -2.1019", "2.1019 2.1019 0.0000"], "supercell_matrix": [[1, 4, 5], [-1, -2, 3], [3, -2, -1]], "nearest_image_Å": 12.6}, "run_times": ["r²SCAN relaxation in VASP, with core levels and a triplet's single point, 2 runs (160 to 161 atoms): 436 to 457 s each on 16 vCPUs (AMD EPYC, Intel Xeon).", "r²SCAN relaxation of the perfect cell in VASP, with core levels (160 atoms): 172 s on 16 vCPUs (AMD EPYC).", "r²SCAN single point in VASP, and its Bader charges in critic2, 3 runs (160 to 161 atoms): 252 to 321 s each on 16 vCPUs (AMD EPYC, Intel Xeon).", "r²SCAN single points without a core hole and with each, in VASP, from a semilocal warm-up, 4 runs (160 to 161 atoms): 284 to 823 s each on 16 vCPUs (AMD EPYC).", "HSE06 single point without a core hole, in VASP, from a semilocal warm-up, 3 runs (160 to 161 atoms): 735 to 808 s each on 16 vCPUs (AMD EPYC, Intel Xeon).", "HSE06 single point with a core hole, in VASP, from a semilocal warm-up, 6 runs (160 to 161 atoms): 479 to 887 s each on 16 vCPUs (AMD EPYC, Intel Xeon).", "PBEsol single points without a core hole and with each, in VASP, from a semilocal warm-up, 4 runs (160 to 161 atoms): 120 to 313 s each on 16 vCPUs (AMD EPYC, Intel Xeon).", "PBEsol single point without a core hole, in VASP, from a semilocal warm-up (160 atoms): 72 s on 16 vCPUs (AMD EPYC)."]}